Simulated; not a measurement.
{"formula": "K10SrSn12", "space_group": "I-43m", "property": "relaxed structure and formation energy", "method": {"name": "r²SCAN", "program": "dft", "known_error": "On alloys and other crystals with few anions or none in our tests, it missed measured formation enthalpies by 0.05 eV per atom and volumes by 1.5% on average. Its competing phases and elements may have used any of our builds. Put on one zero, their energies agreed within 0.13 meV per atom in nine of ten, but about one magnetic run in fifty ended in another state."}, "notes": ["A learned potential took the relaxation's first steps, and DFT finished it. No distortion of lower symmetry was looked for, except any that an order of spins or orbitals brings, so the crystal may be unstable against one.", "The values with spin–orbit coupling rest on a further run, with no atom moved. All the others leave it out.", "The hull is built from a list of measured and predicted phases of these elements, in the same method. Most of those were relaxed by a learned potential and then loosely by DFT, which in a few left the potential's cell as it was.", "A label such as K1 counts that element's sites, in the structure's order.", "The formation energy is relative to bcc K, fcc Sr (ferromagnetic in r²SCAN, unlike the real metal; the moments lower that metal by about 8 meV per Sr atom) and grey Sn.", "Our list of phases has no other structure of this formula, so none was compared.", "The gap in r²SCAN is typically 20 to 30% too narrow, by our tests."], "structure": {"cell": {"a": 12.103}, "sites": [["K", "8c", 0.201, 0.201, 0.201], ["K", "12d", 0.25, 0.5, 0], ["Sr", "2a", 0, 0, 0], ["Sn", "24g", 0.0857, 0.0857, 0.7374]], "relaxed_in": "r²SCAN", "before_relaxation": {"source": "a guess, made by putting other elements into another crystal's structure, and relaxing or resizing it with learned potentials", "space_group": "I-43m", "cell": {"a": 12.106}, "sites": [["K", "8c", 0.1997, 0.1997, 0.1997], ["K", "12d", 0.25, 0.5, 0], ["Sr", "2a", 0, 0, 0], ["Sn", "24g", 0.0863, 0.0863, 0.7385]]}}, "values": {"formation_energy_eV_per_atom": -0.416, "energy_above_hull_meV_per_atom": 0, "cohesive_energy_eV_per_atom": 2.57, "band_gap_eV": 1.25, "gap_is_direct": false, "least_direct_gap_eV": 1.27, "density_g_per_cm3": 3.57, "volume_Å3_per_atom": 38.54, "magnetic_order": "none", "formation_energy_with_spin_orbit_eV_per_atom": -0.417, "band_gap_with_spin_orbit_eV": 1.22, "least_direct_gap_with_spin_orbit_eV": 1.24, "dimensions_of_bonding": 3, "is_polar": false, "nearest_neighbours_Å": {"Sn–Sn": 2.93, "Sr–Sn": 3.5, "K–Sn": 3.65}, "neighbours": {"K1": "9 Sn (3 at 3.68 and 6 at 3.81 Å), 1 Sr at 4.21 Å and 6 K at 4.40 Å", "K2": "4 Sn at 3.65 Å and 8 K (4 at 4.28 and 4 at 4.40 Å)", "Sr": "12 Sn at 3.50 Å and 4 K at 4.21 Å", "Sn": "3 Sn (1 at 2.93 and 2 at 3.03 Å), 1 Sr at 3.50 Å and 5 K (2 at 3.65, 1 at 3.68 and 2 at 3.81 Å)"}, "lowest_mixture_of_other_formulas": [{"formula": "KSn", "space_group": "I4_1/acd", "share_of_atoms": 0.87, "formation_energy_eV_per_atom": -0.374, "structure_is_from": "the Materials Project"}, {"formula": "SrSn2", "space_group": "P6_3mc", "share_of_atoms": 0.13, "formation_energy_eV_per_atom": -0.604, "structure_is_by_analogy": true}], "energy_above_that_mixture_meV_per_atom": -12}, "notes_on_the_results": {"notes": ["The relaxed crystal is itself among the listed phases, one built by analogy with a form of Na₁₀SrSn₁₂.", "No moments survive from a start with parallel spins.", "The band gap is indirect, from a point near k = (0.25, 0.02, 0) to a point near k = (0.5, 0.5, 0.17). At their nearest, the two edges' k-points lie 0.29 Å⁻¹ apart. The least direct gap lies at a point near k = (0.5, 0.5, 0.17). Here k is in the reciprocal axes of the conventional cell."]}, "run_times": {"relaxation_and_ground_state": ["The learned potential PET-MAD, first guess at the structure, which DFT may not use (23 atoms): 11 s on 4 vCPUs (AMD EPYC).", "r²SCAN single point, 2 runs (23 atoms): 12 s (2×2×2 k-mesh) and 69 s (3×3×3 k-mesh, spin-polarised) on 4 vCPUs (Intel Xeon).", "r²SCAN relaxation, 2 runs (23 atoms): 12 s (4×4×4 k-mesh, 2 steps) and 22 s (3×3×3 k-mesh, 5 steps) on 16 vCPUs (Intel Xeon).", "r²SCAN single point with band energies, 4 runs (23 atoms, 3×3×3 k-mesh): from 17 s (bands at 8 k-points) to 41 s (bands at 19 k-points) on 16 vCPUs (Intel Xeon), summing to 2.1 min.", "r²SCAN+SOC single point with band energies (23 atoms, 2×2×2 k-mesh, bands at 8 k-points): 62 s on 16 vCPUs (Intel Xeon).", "Together these used 65 vCPU-minutes."]}}